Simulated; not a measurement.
{"formula": "Cr6CN", "space_group": "P-1", "property": "altermagnetism and spin splitting", "method": {"name": "r²SCAN", "program": "dft", "known_error": "Its classing of a given order agreed with a second analysis for all 137 antiferromagnets in our tests, so it is as sure as the calculated order and structure."}, "notes": ["These values belong to the calculated collinear order, which may well not be the real one, and another order would have others.", "The remaining notes are on the crystal's structure and ground state.", "A non-collinear magnetic order, of which none was calculated, may be lower.", "r²SCAN can give a metal moments that are too large, or that the real one lacks, and can choose the wrong order.", "r²SCAN puts the magnetic metals Cr, Fe and Co too low in energy beside many of their compounds, so this crystal's energy above the hull may be too high."], "structure": {"cell": {"a": 4.634, "b": 4.842, "c": 5.177, "alpha": 66.2, "beta": 65.65, "gamma": 61.85}, "sites": [["Cr", "2i", 0.0397, 0.7534, 0.7403], ["Cr", "2i", 0.2826, 0.5924, 0.2113], ["Cr", "2i", 0.4011, 0.1034, 0.7175], ["C", "1a", 0, 0, 0], ["N", "1h", 0.5, 0.5, 0.5]], "relaxed_in": "r²SCAN", "starting_structure": "a calculated one from the Alexandria database"}, "values": {"is_altermagnet": false, "largest_spin_moment_within_a_sphere_μB": 2.19}, "ground_state": {"method": "r²SCAN", "program": "dft", "energy_above_hull_meV_per_atom": 151, "magnetic_order": "antiferromagnetic"}, "notes_on_the_results": {"notes": ["In the calculated order, spins are opposed in all of the Cr2–Cr2 pairs at 2.43 Å and in all of the Cr3–Cr3 pairs at 2.48 Å. An element's sites are numbered as they come in the structure. The real crystal's pattern can be another.", "It isn't an altermagnet, since a translation takes one spin's atoms to the other's, which makes the two spins' bands the same at every k-point. None of the orders that were searched is one.", "The remaining notes are on the crystal's structure and ground state.", "The crystal's relaxation began in space group R-3 with 8 atoms in the primitive cell, and didn't keep that symmetry."]}}